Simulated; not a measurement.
{"formula": "Ba2MnTe3", "space_group": "Pnma", "property": "band gap", "method": {"name": "HSE06, without phonons or spin–orbit coupling, but for the values that name the coupling", "program": "dft", "known_error": "In our tests on eight chalcogenides of divalent manganese, HSE06 missed the measured gap by 0.3 eV on average, and was about 1 eV too narrow in the one oxide."}, "notes": ["Whether the gap is direct is judged in the zone of the magnetic cell, which is twice as large as the crystal's primitive cell and folds its bands.", "That is with the moments along c, and is only an estimate, since a magnet's band edges may be other states in the two methods.", "The remaining notes are on the crystal's structure and ground state.", "r²SCAN+rVV10 can choose the wrong magnetic order, or give one to a crystal that really has none."], "caution": "The crystal's structure or ground state is in some doubt; see the notes after the results.", "structure": {"cell": {"a": 9.706, "b": 4.737, "c": 18.956}, "sites": [["Ba", "4c", 0.0805, 0.25, 0.2121], ["Ba", "4c", 0.2481, 0.25, 0.9583], ["Mn", "4c", 0.1309, 0.25, 0.6354], ["Te", "4c", -0.0001, 0.25, 0.3993], ["Te", "4c", 0.186, 0.25, 0.7757], ["Te", "4c", 0.3802, 0.25, 0.5714]], "relaxed_in": "r²SCAN+rVV10", "starting_structure": "a measured one from the Crystallography Open Database"}, "values": {"band_gap_eV": 2.03, "gap_type": "direct", "least_direct_gap_eV": 2.03, "band_gap_with_spin_orbit_eV": 1.9}, "ground_state": {"method": "r²SCAN+rVV10", "program": "dft", "energy_above_hull_meV_per_atom": 0, "band_gap_eV": 1.54, "band_gap_with_spin_orbit_eV": 1.41, "magnetic_order": "antiferromagnetic"}, "notes_on_the_results": {"notes": ["The gap with spin–orbit coupling is HSE06's, less the 0.13 eV that the coupling takes from the gap in r²SCAN+rVV10 on this structure.", "The remaining notes are on the crystal's structure and ground state.", "The ground state's band edges weren't searched for again with spin–orbit coupling, so its gap with that may be too wide."]}, "run_times": {"this_property": ["HSE06 single point (48 atoms, 4 k-points, spin-polarised): 98 s on 32 vCPUs (AMD EPYC).", "PBEsol+U single point (48 atoms, 4 k-points, spin-polarised): 64 s on 4 vCPUs (AMD EPYC).", "HSE06 single point (48 atoms, 4 k-points, spin-polarised): 21 min on 32 vCPUs (AMD EPYC).", "Together these used 12 vCPU-hours."]}}